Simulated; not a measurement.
{"formula": "Ca(OH)2", "space_group": "P-3m1", "property": "the optical frequencies, with the atoms that move in each", "method": {"name": "lattice dynamics at Γ, starting from the crystal as relaxed in optB86b-vdW", "program": "VASP 6.6.1", "run_in": "optB86b-vdW", "as_run": ["VASP calculated the vibrations at Γ from displacements in optB86b-vdW, for the relaxed crystal."], "in_general": "The harmonic frequencies at the zone centre of the primitive cell are calculated in the ground state's own method and magnetic order, for a metal or an insulator. They leave out the longitudinal shift, anharmonicity and the rest of the zone, so they can't show that a crystal is stable. Against 15 or more crystals' measurements, r²SCAN's and HSE06's highest frequency was typically 2 or 3% off, more if soft. Our DFT code gives the force constants, or VASP the forces on displaced atoms, from which our own scripts take them. The scripts impose the crystal's symmetry and the acoustic sum rule, and find the modes."}, "notes": ["VASP calculated the vibrations at Γ from displacements in optB86b-vdW, for the relaxed crystal."], "values": {"lowest_optical_vibration_at_Γ_in_cm⁻¹": 251, "highest_vibration_at_Γ_without_the_longitudinal_shift_in_cm⁻¹": 3630}, "structure": {"cell": {"a": 3.578, "c": 4.807}, "sites": [["Ca", "1a", 0, 0, 0], ["O", "2d", "1/3", "2/3", 0.2385], ["H", "2d", "1/3", "2/3", 0.4411]], "relaxed_in": "optB86b-vdW", "starting_structure": "a measured one from the Crystallography Open Database"}, "notes_on_the_results": {"notes": ["Optical vibrations at Γ in cm⁻¹, each with the element that has the largest share of its kinetic energy: 251 (×2, 99% O), 271 (×2, 53% O), 325 (×2, 83% H), 344 (51% O), 370 (94% O), 701 (×2, 99% H), 3607 (94% H), 3630 (94% H). In a polar crystal these are the transverse frequencies.", "Each element's frequency in cm⁻¹, if one of its atoms moved in every primitive cell, all in step, with the other atoms held, as a root mean square over sites and directions: Ca 209, O 567 and H 2076. That leaves out the forces between an atom and its own copies, the nearest 3.6 Å away, so an atom that moved alone could be far faster. The root mean square of all the frequencies at Γ, with the three acoustic ones as zero, is 1364 cm⁻¹."]}, "run_times": {"this_calculation": ["VASP, optB86b-vdW forces in one displaced cell for Γ phonons, 5 runs (5 atoms, 240 k-points): 31 to 56 s each on 16 vCPUs, summing to 3.6 min."]}}